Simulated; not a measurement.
{"formula": "Ti4Fe3Ni", "space_group": "Pmmm", "property": "magnetic moments under pressure", "method": {"name": "r²SCAN, from cells of slightly less and more volume with the shape and atoms relaxed, at 0 K", "program": "dft", "known_error": "In our tests of r²SCAN on three strongly magnetic metals, the net moment's fall with pressure was within 12% of the measured one in two of them, but three times too small in YFe₂, and in 29 crystals whose d ln m/d ln V was 1 or more, another meta-GGA found no magnetic order in half, and typically differed by a factor of two in the rest."}, "notes": ["The remaining notes are on the crystal's structure and ground state.", "r²SCAN puts the magnetic metals Cr, Fe and Co too low in energy beside many of their compounds, so one that has been made can seem unstable, most of all where that element is among its competing phases.", "r²SCAN can give a metal moments that are too large, or that the real one lacks, and can choose the wrong order."], "values": {"log_moment_slope_with_log_volume": 5.01, "hydrostatic_bulk_modulus_GPa": 130}, "structure": {"cell": {"a": 2.996, "b": 4.214, "c": 8.4}, "sites": [["Ti", "1a", 0, 0, 0], ["Ti", "1c", 0, 0, 0.5], ["Ti", "2r", 0, 0.5, 0.2445], ["Fe", "1f", 0.5, 0.5, 0], ["Fe", "2s", 0.5, 0, 0.2539], ["Ni", "1h", 0.5, 0.5, 0.5]], "relaxed_in": "r²SCAN", "starting_structure": "a calculated one from the Alexandria database"}, "ground_state": {"method": "r²SCAN", "program": "dft", "energy_above_hull_meV_per_atom": 17, "magnetic_order": "ferrimagnetic"}, "notes_on_the_results": {"notes": ["With 2% less and more volume (steps of 0.02 in ln V), and the shape and atoms relaxed, in the same magnetic order, the pressure changes by +2.69 and −2.49 GPa, which is a bulk modulus of 130 GPa. Each 1% of volume changes a by 0.33%, b by 0.37% and c by 0.30%.", "The integral of the spin density's size, which is 1.06 μB per atom, changes by −10.54% when squeezed and by +9.52% when stretched, so d ln m/d ln V is 5.01. The net moment changes by −0.072 and +0.089 μB per formula unit."]}, "run_times": {"this_property": ["r²SCAN relaxation in a fixed cell, 6 runs (8 atoms, 840 k-points, spin-polarised): from 13 s (2 steps) to 35 s (4 steps) on 16 vCPUs, summing to 2.5 min."]}}